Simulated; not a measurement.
{"guest": "Ag", "face": "Ru(0001)", "about": "Ag in place of Ru, from the face inwards. That bears on whether it gathers at the face of a growing film of Ru, or is buried in it. The face was cut from the crystal with a = 2.71, c = 4.28 Å.", "method": "Plane-wave PAW DFT in VASP 6.6.1, with its usual datasets at 450 eV. rev-vdW-DF2 made the structures, from the proposals of the learned potential PET-MAD. RPBE, BEEF-vdW and r²SCAN+rVV10 are single points on those, with all lengths scaled to each one's own lattice. The face is an ideal one, in a small cell with no other defect, and energies are electronic unless they say otherwise. The slab is Ru54, 10.6 Å thick with its lowest 18 atoms held, in a cell of 0.57 nm² by 24.2 Å. Its k-mesh is 3×3 for structures and 4×4 shifted for energies, which are extrapolated from a Gaussian smearing of 0.2 eV, and have a dipole correction. The slab's runs have no spin, and each state was tested for a magnet from one start in rev-vdW-DF2. Against rev-vdW-DF2's, lengths are +0.9% in RPBE, +0.8% in BEEF-vdW, -0.3% in r²SCAN+rVV10. The guest is counted from solid Ag, and the atom that it replaces from solid Ru.", "search": "One Ru atom was replaced in each of 3 of its planes. At each site, PET-MAD relaxed 32 starts up to 1.5 Å off the site, and DFT the lowest one or two that stayed within 2.4 Å of it and left the other atoms on theirs. Any structure in which whole planes of the film had slid was set aside, even if lower, since these values are for the unfaulted film. The guest may be lower between the atoms, on top of the face, or where a neighbour has filled the site, none of which is sought here, and nor is any barrier.", "known_errors": ["Our check against measurements, mostly quoted ones, had only lone atoms in pure metals, with no halogen and only two on a lattice site. It added the interstitials' zero-point energies. For the deepest H's energy against the enthalpy of solution in the bulk, in 14 cases (H), rev-vdW-DF2 was off by a mean 0.11 eV (24% of their mean size), and by 21% in the changes between them, which met our mark. The first figure is 42% in RPBE, 52% in BEEF-vdW and 23% in r²SCAN+rVV10. For the face's state against the deepest, beside the enthalpy of segregation, in 15 cases (C, S, Si and H), rev-vdW-DF2 was off by a mean 0.29 eV (23% of their mean size), and by 56% in the changes between them, which missed our mark. The first figure is 25% in RPBE, 25% in BEEF-vdW and 30% in r²SCAN+rVV10. Those on a lattice site were off by 0.70 eV (50%) and 0.75 eV (79%), against measurements that we had marked beforehand as weak.", "In random samples, the differences between a case's states and tops moved by a mean 0.01 eV (1% of their mean size) and at most 0.10 eV, in 174 cases, with two more k-points each way in rev-vdW-DF2. Lone atoms' formation energies then moved by a mean 0.01 eV (1% of their mean size) and at most 0.14 eV, in 171 cases. The Bader charges' grid wasn't tested.", "Our DFT code, a second code with its own datasets, differed on the energies between states and tops by a mean 0.02 eV (1% of their mean size) and at most 0.14 eV, in 122 cases, and in r²SCAN+rVV10 by a mean 0.02 eV (1% of their mean size) and at most 0.15 eV, in 122 cases. It didn't repeat the formation energies.", "On lattice sites, a larger slab moved those differences in rev-vdW-DF2 by a mean 0.11 eV (13% of their mean size) and at most 0.53 eV, in 18 cases, and the formation energies by a mean 0.09 eV (5% of their mean size) and at most 0.59 eV, in 20 cases.", "Between the atoms, a larger slab moved those differences in rev-vdW-DF2 by a mean 0.08 eV (4% of their mean size) and at most 0.37 eV, in 9 cases, and the formation energies by a mean 0.05 eV (4% of their mean size) and at most 0.20 eV, in 9 cases.", "With three times the starts, on the same potential, 1 of 119 states and 1 of 15 tops were new or over 0.05 eV lower."], "sites": [{"site_under_the_outermost_atoms_Å": 0.0, "the_guest_lies": "in the site", "formation_energy_eV": {"rev-vdW-DF2": 0.12, "RPBE": 0.15, "BEEF-vdW": 0.14, "r²SCAN+rVV10": 0.16, "range": "0.04 eV, 28% of their mean size", "signs": "agree"}, "energy_over_that_at_4.2_Å_eV": {"rev-vdW-DF2": -1.56, "RPBE": -1.59, "BEEF-vdW": -1.63, "r²SCAN+rVV10": -1.6, "range": "0.07 eV, 4% of their mean size", "signs": "agree"}, "in_rev-vdW-DF2": {"move_off_the_site_Å": 0.44, "height_over_the_clean_face's_outermost_atoms_Å": 0.44, "nearest_neighbours_Å": {"Ru": [2.81, 2.81, 2.81, 2.81, 2.81, 2.81, 2.95, 2.95, 2.95]}, "bader_charge_e": -0.14, "largest_move_of_a_film_atom_Å": 0.07, "it_and_its_neighbours_Å": "Ag 0.00 0.00 0.44; Ru -1.39 2.40 0.00; Ru -2.77 0.00 0.00; Ru 1.38 -2.40 0.00; Ru -1.38 -2.40 0.00; Ru 1.39 2.40 0.00; Ru 2.77 0.00 0.00; Ru -1.34 0.77 -2.07; Ru 1.34 0.77 -2.07; Ru 0.00 -1.54 -2.07"}}, {"site_under_the_outermost_atoms_Å": 2.1, "the_guest_lies": "in the site", "formation_energy_eV": {"rev-vdW-DF2": 1.96, "RPBE": 2.02, "BEEF-vdW": 2.01, "r²SCAN+rVV10": 2.06, "range": "0.10 eV, 5% of their mean size", "signs": "agree"}, "energy_over_that_at_4.2_Å_eV": {"rev-vdW-DF2": 0.28, "RPBE": 0.28, "BEEF-vdW": 0.24, "r²SCAN+rVV10": 0.3, "range": "0.06 eV, 22% of their mean size", "signs": "agree"}, "in_rev-vdW-DF2": {"move_off_the_site_Å": 0.01, "height_over_the_clean_face's_outermost_atoms_Å": -2.07, "nearest_neighbours_Å": {"Ru": [2.68, 2.68, 2.68, 2.69, 2.69, 2.69, 2.75, 2.75, 2.75, 2.75, 2.75, 2.75]}, "bader_charge_e": -0.1, "largest_move_of_a_film_atom_Å": 0.09, "it_and_its_neighbours_Å": "Ag 0.00 0.00 -2.07; Ru 1.41 -0.81 0.07; Ru -1.41 -0.81 0.07; Ru 0.00 1.62 0.07; Ru 1.38 -0.79 -4.24; Ru -1.38 -0.79 -4.24; Ru 0.00 1.59 -4.24; Ru -2.75 -0.01 -2.03; Ru 1.37 2.38 -2.03; Ru -1.37 2.38 -2.03; Ru 2.75 -0.01 -2.03; Ru -1.38 -2.38 -2.03; Ru 1.38 -2.38 -2.03"}}, {"site_under_the_outermost_atoms_Å": 4.2, "the_guest_lies": "in the site", "formation_energy_eV": {"rev-vdW-DF2": 1.68, "RPBE": 1.74, "BEEF-vdW": 1.77, "r²SCAN+rVV10": 1.75, "range": "0.09 eV, 5% of their mean size", "signs": "agree"}, "in_rev-vdW-DF2": {"move_off_the_site_Å": 0.01, "height_over_the_clean_face's_outermost_atoms_Å": -4.2, "nearest_neighbours_Å": {"Ru": [2.7, 2.7, 2.71, 2.72, 2.72, 2.72, 2.76, 2.76, 2.76, 2.76, 2.76, 2.76]}, "bader_charge_e": -0.15, "largest_move_of_a_film_atom_Å": 0.07, "it_and_its_neighbours_Å": "Ag 0.00 0.00 -4.20; Ru 0.00 -1.58 -6.39; Ru -1.37 0.79 -6.39; Ru 1.37 0.79 -6.39; Ru -1.36 0.79 -1.98; Ru 1.36 0.79 -1.98; Ru 0.00 -1.57 -1.98; Ru -2.76 0.00 -4.18; Ru -1.38 -2.39 -4.18; Ru 1.38 -2.39 -4.18; Ru -1.38 2.39 -4.18; Ru 2.76 0.00 -4.18; Ru 1.38 2.39 -4.18"}}], "run_times": ["a search with the learned potential PET-MAD, 4 runs (54 atoms): 42 to 66 s each on 16 vCPUs (AMD EPYC).", "rev-vdW-DF2 single point on a slab in our DFT code, 4 runs (54 atoms): 30 to 306 s each on 16 vCPUs (AMD EPYC, Intel Xeon).", "r²SCAN+rVV10 single point on a slab in our DFT code, 4 runs (54 atoms): 102 to 917 s each on 16 vCPUs (AMD EPYC, Intel Xeon)."]}